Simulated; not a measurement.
{"material": "amorphous Si₉₂Ti₈ oxide", "nominal_atomic_percent": {"O": 66.67, "Si": 30.67, "Ti": 2.67}, "how_its_cells_were_made": "The learned potential PET-MAD-S 1.6 cooled 6 melts of about 100 atoms (starting temperature 4400 to 4500 K) at 97 to 99 K/ps, with its pressure corrected to DFT's, to 45% of their starting temperature, and then to 300 K in a few ps. VASP, in r²SCAN+rVV10 without spin, then relaxed each glass's atoms and volume at 0 K. Springs kept the hot anions from pairing. So fast a quench leaves more disorder than a real glass has, and the composition may really crystallise or unmix.", "cell": "Number 1 of 6. One cell's values scatter about the glass's.", "atoms_in_the_cell": {"O": 68, "Si": 31, "Ti": 3}, "structure": {"method": "A learned potential's quench, last relaxed in r²SCAN+rVV10 by our DFT code.", "cubic_cell_side_angstrom": 11.552, "positions_angstrom": {"O": [[3.56, 2.8, 4.88], [5.71, 2.21, 10.21], [10.55, 2.84, 5.02], [1.6, 2.55, 0.66], [0.64, 7.16, 11.06], [10.04, 6.39, 1.6], [5.54, 1.54, 3.0], [6.39, 6.97, 7.31], [1.56, 9.8, 3.14], [7.17, 2.82, 1.32], [2.32, 6.69, 9.13], [2.77, 2.61, 9.81], [7.61, 10.27, 4.08], [1.11, 0.18, 9.05], [8.64, 6.19, 8.5], [6.55, 7.12, 9.95], [9.12, 1.41, 0.49], [1.08, 2.41, 7.76], [0.09, 2.37, 10.1], [3.05, 7.55, 6.8], [1.27, 4.1, 5.17], [6.84, 9.55, 9.3], [9.56, 3.9, 1.08], [4.89, 0.1, 0.2], [10.02, 7.97, 9.82], [11.24, 9.97, 7.76], [0.33, 9.71, 10.35], [3.45, 1.29, 7.61], [9.13, 10.83, 1.96], [5.22, 9.02, 11.34], [7.85, 3.09, 4.7], [5.4, 0.76, 5.8], [1.0, 2.37, 3.24], [2.33, 0.45, 1.87], [5.93, 4.13, 3.13], [10.43, 7.57, 7.17], [6.75, 5.44, 5.21], [8.9, 1.02, 5.87], [3.96, 9.93, 1.93], [8.41, 2.76, 7.83], [9.53, 9.62, 5.77], [6.42, 4.81, 8.78], [6.62, 10.09, 1.67], [10.59, 8.78, 0.81], [2.36, 7.61, 4.27], [3.04, 3.9, 7.25], [8.02, 0.17, 8.27], [11.32, 0.75, 1.62], [5.79, 2.43, 7.73], [8.45, 5.1, 3.19], [7.62, 7.89, 5.18], [11.08, 4.56, 3.15], [4.56, 2.91, 1.04], [1.4, 4.69, 10.62], [0.5, 8.96, 5.5], [11.31, 7.95, 3.25], [5.42, 11.34, 8.21], [4.45, 8.31, 8.95], [11.31, 5.87, 8.94], [9.3, 1.52, 3.2], [5.01, 7.5, 5.08], [3.41, 11.37, 4.12], [8.14, 3.3, 10.45], [2.12, 9.3, 8.5], [3.5, 5.45, 5.21], [8.68, 8.43, 2.55], [7.04, 9.92, 6.66], [10.38, 1.08, 8.07]], "Si": [[10.81, 9.01, 6.53], [9.72, 0.75, 1.83], [0.2, 3.47, 4.14], [7.03, 6.28, 8.63], [8.48, 2.89, 0.38], [7.25, 4.45, 4.05], [9.13, 2.11, 4.69], [3.0, 7.95, 8.36], [5.74, 8.52, 9.9], [7.96, 9.9, 2.55], [8.9, 1.28, 7.48], [2.82, 10.73, 2.76], [10.16, 7.91, 2.1], [10.08, 6.89, 8.6], [2.84, 4.05, 5.61], [6.86, 10.62, 8.1], [5.04, 1.09, 7.35], [1.04, 6.1, 9.91], [9.77, 4.96, 2.27], [2.65, 2.59, 8.09], [1.39, 3.1, 10.72], [7.96, 9.45, 5.43], [1.14, 1.54, 1.86], [5.2, 10.2, 0.9], [3.46, 7.05, 5.33], [11.14, 8.4, 10.92], [5.79, 2.88, 2.11], [1.05, 8.56, 4.03], [0.82, 10.16, 8.89], [6.42, 6.94, 5.69], [0.19, 1.48, 8.74]], "Ti": [[7.0, 3.14, 8.97], [4.42, 1.77, 11.18], [4.44, 1.28, 4.41]]}}, "density": {"method": "The volume that VASP's r²SCAN+rVV10 gave after the learned potential's quench.", "known_error": "It was 4% from the measured density (root mean square) in 45 oxide glasses and dense films.", "g_per_cm3": 2.26}, "thermal_conductivity": {"method": "Calculated by the harmonic theory of Allen and Feldman, in r²SCAN+rVV10 without spin, by our plane-wave PAW DFT code. That relaxed the cell's atoms again at its volume, to 0.003 eV/Å, and found its force constants by perturbation theory, at 500 eV and Γ. They were interpolated to 4×4×4 wavevectors, with the long-ranged forces of the Born charges. A mode's diffusivity sums its couplings to the others by the heat flux, and we gave that sum's delta function a Gaussian's standard deviation of 1.4 meV, which is four spacings of the lower half of the modes. The modes have Bose–Einstein statistics, and the structure is frozen at every temperature. Anharmonicity, the long free paths of sound waves, any electrons' heat and a film's interfaces are left out.", "known_error": "It usually reads low, and it failed its check on films. For about 55 bulk oxide glasses at room temperature, it gave a median 0.8 of the measured value, and 0.65 to 1.1 for eight in ten. About a quarter of those were measured as diffusivities, which we multiplied by our own heat capacities. For 19 oxide and nitride films the median was 0.8 too, but that range was 0.5 to 1.6, and it predicted the changes between one laboratory's films no better than assuming none. In–Zn and In–Ga–Zn oxides read 0.45 to 0.75, and no oxide of Hf or Zr could be checked. Other temperatures are nearly unchecked, and the cold values can be much lower still, as Si₃N₄'s was at 100 K.", "at_300_k_w_per_m_k": 0.942, "along_x_y_and_z_at_300_k_w_per_m_k": [1.02, 0.889, 0.914], "by_temperature_w_per_m_k": {"100 K": 0.495, "150 K": 0.672, "200 K": 0.793, "250 K": 0.879, "300 K": 0.942, "400 K": 1.03, "500 K": 1.08, "600 K": 1.12}}, "dielectric_response": {"method": "Perturbation theory in r²SCAN+rVV10 by our DFT code, on a shifted 2×2×2 mesh, with the ions' part from the harmonic modes at Γ. One soft mode can dominate that part in a cell.", "known_error": "These weren't themselves checked against measurements. In 356 oxide cells both constants were a median 2% above those of a method in VASP, whose static constant erred by about 25% against measured oxides. That one was 1.6 to 1.8 times too high for five of nine films with much La or Zr, and only 0.4 to 0.6 of the four highest measured constants, those of Nb₂O₅, SrTa₂O₆, LaLuO₃ and a bismuth borate.", "electronic_dielectric_constant": 2.26, "static_dielectric_constant": 4.19, "mean_born_charges_e": {"O": -1.67, "Si": 3.31, "Ti": 3.78}}, "run_times": ["r²SCAN+rVV10 relaxation, perturbation theory with a field and Allen–Feldman sums in our DFT code (102 atoms): 508 s on 16 vCPUs (AMD EPYC)."]}